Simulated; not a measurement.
{"title": "Bi in place of Ge, by its depth in Cl-covered Ge(110)", "sort": "surface segregation", "process": "epitaxy on Ge from the vapour, or its doping, pretreatment or contamination", "equation": "Bi (deep) + Ge (shallow) → Bi (shallow) + Ge (deep)", "surface": "Cl-covered Ge(110): unreconstructed. Each dangling bond bears Cl. That layer is crowded, so taking an atom from it also relieves strain.", "series": [{"series": "surface segregation, as the dopant changes (crystal: Ge; face: (110); cover: Cl)", "what_changes": "the dopant", "here": "Bi"}, {"series": "surface segregation, as the crystal changes (dopant: Bi; face: (110); cover: Cl)", "what_changes": "the crystal", "here": "Ge"}, {"series": "surface segregation, as the face changes (dopant: Bi; crystal: Ge; cover: Cl)", "what_changes": "the face", "here": "(110)"}, {"series": "surface segregation, as the cover changes (dopant: Bi; crystal: Ge; face: (110))", "what_changes": "the cover", "here": "Cl"}], "method": {"slab": "The slab has 9 atomic layers, and was built at the bulk's r²SCAN+rVV10 lattice constants. Its lowest layer is held, as is the underside's ending of H. The top's reconstruction and cover were chosen, and weren't tested against others. The dopant was relaxed from the lattice's sites. No other form, such as an interstitial, was searched for. For this record DFT relaxed all but the 24 held atoms of the slab's 132 (BiGe₁₀₇H₁₂Cl₁₂), in a periodic cell of 12.00 by 11.31 Å at 90° (1.36 nm²) that is 32.5 Å high.", "dft": "Plane-wave PAW DFT in our DFT code, with a cutoff of 510 eV (around which the plane waves fade out), a 2×2 mesh of k-points shifted from Γ by 0.5 and 0.5 of a step, Gaussian smearing of 0.02 eV and a dipole correction. Each gas is one molecule in a box, at the same cutoff. Structures were converged on r²SCAN+rVV10's own forces, to 0.03 eV/Å unless a doubt says otherwise, by our optimiser, in which a learned potential only chooses the next point. Each energy is then a single point with a search for lower electronic states, magnetic ones included. The values in HSE06-D3(BJ), rev-vdW-DF2, RPBE and ωB97M-V are such single points on r²SCAN+rVV10's structures, and not those methods' own minima or saddles. RPBE has no dispersion term, so can put a state that dispersion binds, as it does a large adsorbed molecule, far too high. The values on a finer k-mesh are single points on the same structures.", "search": "Each slab was relaxed by DFT from the built lattice, with no search for rebuilt forms, so a lower form may exist.", "warnings": "The optimiser's points go through the program's interface for dynamics, which can warn of a trajectory's energy whenever the search jumps to an unrelated structure. A real change of electronic state at a given structure shows against its single point, and is then listed as a doubt."}, "known_errors": ["This sort of step missed our check against measurements. Against 6 measured segregation enthalpies on Si(001) and Ge(001), r²SCAN+rVV10 was off by 0.29 eV on average (53% of their mean size), and too low in 4. On the same structures the error was 0.30 eV (53%) in HSE06-D3(BJ), 0.26 eV (47%) in rev-vdW-DF2, 0.28 eV (51%) in RPBE. Of 9 differences over 0.3 eV between those cases, r²SCAN+rVV10 had the right sign in 8, and was off by 0.39 eV (72%) on average. The references are all one laboratory's, from growth that may not have reached equilibrium, and no compound was checked.", "On our structures, mostly of non-metals, VASP's single points repeated 133 of r²SCAN+rVV10's barriers to 0.008 eV on average (1% of their mean size), and 159 reaction energies to 0.012 eV (1%). A finer k-mesh moved such values by under 0.01 eV on average (under 1%), and by 0.17 eV at most.", "Segregation energies can depend more on the k-mesh than that average, where the dopant gives a carrier. A dopant can also give its carrier to the surface's own states, and its energy then needn't have levelled off by the deep reference's layer.", "Energies are electronic ones, extrapolated to no smearing, with no zero-point, thermal or entropy terms and no spin–orbit coupling. They hold for this slab and coverage, and the slab's size wasn't varied for this case."], "values": [{"quantity": "segregation energy to the top atomic layer", "definition": "The neutral slab's energy with the Bi atom there, less that with it in the sixth atomic layer, so it's negative where the shallower site is favoured. There is one Bi atom to 136 Å² of the face, so neither state is the dilute bulk's. In a covered site the Bi atom starts bonded to that site's Cl.", "eV": {"r²SCAN+rVV10": -0.82, "HSE06-D3(BJ)": -0.7, "rev-vdW-DF2": -0.8, "RPBE": -0.87, "r²SCAN+rVV10 on a finer k-mesh": -0.75}, "agreement": "The slab's 3 methods with dispersion agree on the sign, and span 0.12 eV, or 15% of r²SCAN+rVV10's value. RPBE, without dispersion, has the same sign as r²SCAN+rVV10."}, {"quantity": "segregation energy to the second atomic layer", "definition": "As for the value before, at this site.", "eV": {"r²SCAN+rVV10": -0.56, "HSE06-D3(BJ)": -0.5, "rev-vdW-DF2": -0.6, "RPBE": -0.64, "r²SCAN+rVV10 on a finer k-mesh": -0.48}, "agreement": "The slab's 3 methods with dispersion agree on the sign, and span 0.10 eV, or 18% of r²SCAN+rVV10's value. RPBE, without dispersion, has the same sign as r²SCAN+rVV10."}, {"quantity": "segregation energy to the third atomic layer", "definition": "As for the value before, at this site.", "eV": {"r²SCAN+rVV10": -0.14, "HSE06-D3(BJ)": -0.09, "rev-vdW-DF2": -0.19, "RPBE": -0.21, "r²SCAN+rVV10 on a finer k-mesh": -0.1}, "agreement": "The slab's 3 methods with dispersion agree on the sign, and span 0.10 eV, or 71% of r²SCAN+rVV10's value. RPBE, without dispersion, has the same sign as r²SCAN+rVV10."}, {"quantity": "segregation energy to the fourth atomic layer", "definition": "As for the value before, at this site.", "eV": {"r²SCAN+rVV10": -0.1, "HSE06-D3(BJ)": -0.08, "rev-vdW-DF2": -0.12, "RPBE": -0.12, "r²SCAN+rVV10 on a finer k-mesh": -0.08}, "agreement": "The slab's 3 methods with dispersion agree on the sign, and span 0.04 eV. RPBE, without dispersion, has the same sign as r²SCAN+rVV10."}, {"quantity": "segregation energy to the top atomic layer, with that site's Cl gone to the gas as ½ Cl₂", "definition": "The energy of the slab with a bare Bi atom in its top layer and of half a Cl₂ molecule, less that of the wholly covered slab with the Bi atom in the sixth atomic layer.", "eV": {"r²SCAN+rVV10": -0.62, "HSE06-D3(BJ)": -0.71, "rev-vdW-DF2": -0.58, "RPBE": -0.98, "r²SCAN+rVV10 on a finer k-mesh": -0.55}, "agreement": "The slab's 3 methods with dispersion agree on the sign, and span 0.13 eV, or 21% of r²SCAN+rVV10's value. RPBE, without dispersion, has the same sign as r²SCAN+rVV10."}], "states": {"about": "All of these are r²SCAN+rVV10's, unless a key names another method. An atom's number is its place in the cell, and a bonded neighbour is any atom within about 1.3 times the sum of the covalent radii, which at a saddle can be a mere contact. Bader's charges are left out where their basins were doubtful, and on a slab with covalent bonds between like atoms, where their signs can mislead. Löwdin's are on another scale, and are too positive by the electrons that their orbitals miss, as their mean shows. Atoms' moments are Hirshfeld's. A slab's gap and edges are those of the whole thin slab at its k-points, surface states and underside included, so they aren't the material's own. Those points omit Γ, so they can overstate even the slab's gap, and serve only to compare states. Where a molecule has no bound empty level, its LUMO is a state of its box. The dipole is the whole cell's, and is positive where its positive end is on top.", "each": [{"state": "Bi in the top atomic layer", "formula": "BiGe₁₀₇H₁₂Cl₁₂", "forms_relaxed_by_dft": 1, "bonded_neighbours_Å": {"Bi8": "Cl131 2.49, Ge4 2.73, Ge5 2.73, Ge20 2.98"}, "loewdin_charges_e": {"Bi8": 0.66, "mean of all atoms": 0.03}, "moments_muB": {"cell": 1.0, "Ge20": 0.27, "Cl131": 0.17, "Bi8": 0.11}, "gap_eV": {"r²SCAN+rVV10": 0.32, "HSE06-D3(BJ)": 0.6}, "band_edges_from_the_vacuum_eV": {"r²SCAN+rVV10": {"highest_filled": -6.64, "lowest_empty": -6.32}, "HSE06-D3(BJ)": {"highest_filled": -6.87, "lowest_empty": -6.27}}, "dipole_e_Å": -1.54, "positions_Å": "Ge4 2.07 4.29 23.15; Ge5 5.93 4.29 23.15; Bi8 4.00 6.06 23.94; Ge20 4.00 7.07 21.14; Cl131 4.00 5.52 26.38"}, {"state": "Bi in the second atomic layer", "formula": "BiGe₁₀₇H₁₂Cl₁₂", "forms_relaxed_by_dft": 1, "bonded_neighbours_Å": {"Bi20": "Ge23 2.69, Ge22 2.69, Ge32 2.71, Ge8 2.97"}, "loewdin_charges_e": {"Bi20": 0.29, "mean of all atoms": 0.03}, "moments_muB": {"cell": 1.0, "Ge8": 0.34, "Cl131": 0.11}, "gap_eV": {"r²SCAN+rVV10": 0.59, "HSE06-D3(BJ)": 0.88}, "band_edges_from_the_vacuum_eV": {"r²SCAN+rVV10": {"highest_filled": -6.25, "lowest_empty": -5.66}, "HSE06-D3(BJ)": {"highest_filled": -6.46, "lowest_empty": -5.57}}, "dipole_e_Å": -1.44, "positions_Å": "Ge8 4.00 5.51 24.16; Bi20 4.00 6.84 21.51; Ge22 1.93 8.51 21.13; Ge23 6.07 8.51 21.13; Ge32 4.00 5.60 19.09"}, {"state": "Bi in the third atomic layer", "formula": "BiGe₁₀₇H₁₂Cl₁₂", "forms_relaxed_by_dft": 1, "bonded_neighbours_Å": {"Bi32": "Ge29 2.70, Ge28 2.70, Ge44 2.74, Ge20 2.76"}, "loewdin_charges_e": {"Bi32": 0.31, "mean of all atoms": 0.03}, "moments_muB": {"cell": 1.0, "Ge20": 0.11}, "gap_eV": {"r²SCAN+rVV10": 0.13, "HSE06-D3(BJ)": 0.25}, "band_edges_from_the_vacuum_eV": {"r²SCAN+rVV10": {"highest_filled": -5.44, "lowest_empty": -5.31}, "HSE06-D3(BJ)": {"highest_filled": -5.44, "lowest_empty": -5.18}}, "dipole_e_Å": -1.35, "positions_Å": "Ge20 4.00 7.22 21.69; Ge28 1.84 4.11 19.22; Ge29 6.16 4.11 19.22; Bi32 4.00 5.71 19.38; Ge44 4.00 7.19 17.08"}, {"state": "Bi in the fourth atomic layer", "formula": "BiGe₁₀₇H₁₂Cl₁₂", "forms_relaxed_by_dft": 1, "bonded_neighbours_Å": {"Bi44": "Ge47 2.70, Ge46 2.70, Ge56 2.72, Ge32 2.75"}, "loewdin_charges_e": {"Bi44": 0.31, "mean of all atoms": 0.03}, "moments_muB": {"cell": 1.0}, "gap_eV": {"r²SCAN+rVV10": 0.12, "HSE06-D3(BJ)": 0.23}, "band_edges_from_the_vacuum_eV": {"r²SCAN+rVV10": {"highest_filled": -5.44, "lowest_empty": -5.33}, "HSE06-D3(BJ)": {"highest_filled": -5.43, "lowest_empty": -5.2}}, "dipole_e_Å": -1.4, "positions_Å": "Ge32 4.00 5.50 19.61; Bi44 4.00 7.04 17.34; Ge46 1.82 8.64 17.23; Ge47 6.18 8.64 17.23; Ge56 4.00 5.53 15.07"}, {"state": "Bi in the sixth atomic layer", "formula": "BiGe₁₀₇H₁₂Cl₁₂", "forms_relaxed_by_dft": 1, "bonded_neighbours_Å": {"Bi68": "Ge70 2.70, Ge71 2.70, Ge80 2.71, Ge56 2.72"}, "loewdin_charges_e": {"Bi68": 0.31, "mean of all atoms": 0.03}, "moments_muB": {"cell": 1.0}, "gap_eV": {"r²SCAN+rVV10": 0.1, "HSE06-D3(BJ)": 0.2}, "band_edges_from_the_vacuum_eV": {"HSE06-D3(BJ)": {"highest_filled": -5.39, "lowest_empty": -5.19}}, "dipole_e_Å": -1.47, "positions_Å": "Ge56 4.00 5.50 15.54; Bi68 4.00 7.07 13.31; Ge70 1.81 8.65 13.26; Ge71 6.19 8.65 13.26; Ge80 4.00 5.53 11.08"}, {"state": "Bi in the top atomic layer, without that site's Cl", "formula": "BiGe₁₀₇H₁₂Cl₁₁", "forms_relaxed_by_dft": 1, "bonded_neighbours_Å": {"Bi8": "Ge4 2.70, Ge5 2.70, Ge20 2.74"}, "loewdin_charges_e": {"Bi8": 0.43, "mean of all atoms": 0.03}, "gap_eV": {"r²SCAN+rVV10": 1.33, "HSE06-D3(BJ)": 1.7}, "band_edges_from_the_vacuum_eV": {"r²SCAN+rVV10": {"highest_filled": -6.29, "lowest_empty": -4.95}, "HSE06-D3(BJ)": {"highest_filled": -6.51, "lowest_empty": -4.81}}, "dipole_e_Å": -1.25, "positions_Å": "Ge4 2.08 4.31 23.10; Ge5 5.93 4.31 23.10; Bi8 4.00 6.07 23.79; Ge20 4.00 7.05 21.23"}, {"state": "Cl₂ in the gas", "formula": "Cl₂", "bonded_neighbours_Å": {"Cl1": "Cl2 1.99"}, "loewdin_charges_e": {"Cl1": 0.05, "mean of all atoms": 0.05}, "homo_lumo_gap_eV": {"r²SCAN+rVV10": 3.47, "HSE06-D3(BJ)": 4.75}}]}, "run_times": ["r²SCAN+rVV10 relaxation in our DFT code, with the learned potential PET-MAD choosing the steps, 5 runs (132 atoms): 969 to 2,993 s each on 32 vCPUs (AMD EPYC, Intel Xeon).", "r²SCAN+rVV10 single point in our DFT code, with a search for lower electronic states, 5 runs (132 atoms): 542 to 1,000 s each on 32 vCPUs (AMD EPYC 9755, Intel Xeon).", "r²SCAN+rVV10 relaxation in our DFT code, with the learned potential PET-MAD choosing the steps (131 atoms): 835 s on 16 vCPUs (Intel Xeon).", "r²SCAN+rVV10 single point in our DFT code, with a search for lower electronic states (131 atoms): 595 s on 16 vCPUs (AMD EPYC 9755).", "r²SCAN+rVV10 relaxation of a molecule in our DFT code, with the learned potential PET-MAD choosing the steps (2 atoms): 25 s on 8 vCPUs (AMD EPYC).", "r²SCAN+rVV10 single point of a molecule in our DFT code, with a search for lower electronic states, 2 runs (2 atoms): 19 to 20 s each on 8 vCPUs (AMD EPYC, Intel Xeon).", "rev-vdW-DF2 single point in our DFT code, with a search for lower electronic states, 5 runs (132 atoms): 178 to 1,179 s each on 32 vCPUs (AMD EPYC, Intel Xeon).", "RPBE single point in our DFT code, with a search for lower electronic states, 5 runs (132 atoms): 290 to 464 s each on 32 vCPUs (AMD EPYC, Intel Xeon).", "HSE06-D3(BJ) single point in our DFT code, with a search for lower electronic states, 6 runs (131 to 132 atoms): 40 to 46 s each on one H100.", "r²SCAN+rVV10 single point in our DFT code, with a search for lower electronic states, 6 runs (131 to 132 atoms): 656 to 1,776 s each on 60 vCPUs (AMD EPYC).", "rev-vdW-DF2 single point in our DFT code, with a search for lower electronic states (131 atoms): 583 s on 16 vCPUs (Intel Xeon).", "RPBE single point in our DFT code, with a search for lower electronic states (131 atoms): 178 s on 16 vCPUs (AMD EPYC).", "ωB97M-V single point in our DFT code, with a search for lower electronic states (131 atoms): 114 s on one H100.", "rev-vdW-DF2 single point of a molecule in our DFT code, with a search for lower electronic states (2 atoms): 15 s on 8 vCPUs (Intel Xeon).", "RPBE single point of a molecule in our DFT code, with a search for lower electronic states (2 atoms): 8 s on 8 vCPUs (Intel Xeon).", "HSE06-D3(BJ) single point of a molecule in our DFT code, with a search for lower electronic states (2 atoms): 13 s on 8 vCPUs (Intel Xeon).", "ωB97M-V single point of a molecule in our DFT code, with a search for lower electronic states (2 atoms): 32 s on 8 vCPUs (Intel Xeon)."]}